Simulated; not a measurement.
{"formula": "Na4SnSe4", "space_group": "P-42_1c", "property": "lattice thermal conductivity", "of": {"temperature_K": 300}, "method": {"name": "the phonons' Boltzmann equation with three-phonon, four-phonon and isotope scattering, and wave-like tunnelling between branches, on forces from r²SCAN+rVV10", "program": "The DFT code, phono3py 4.13 and FourPhonon 1.3, with our own scripts for the force constants", "known_error": "In our test of r²SCAN near 300 K on 7 crystals with such strongly damped phonons, it was typically a factor of 1.4 from the measured value, and mostly too low."}, "notes": ["The crystal is taken as perfectly ordered, and any mixing of its elements on one kind of site, as in a solid solution, would usually lower the conductivity, and greatly if their masses differ widely.", "The conductivity is a mean over directions, for the perfect lattice as it is at 0 K, whether or not that survives to this temperature.", "The force constants were fitted to the forces in 78 randomly displaced supercells, with Born charges found by perturbation theory with r²SCAN.", "The strongest bonds set the cubic forces' share, which says little of a loosely held atom.", "The carriers' medians are weighted by the heat that each mode carries, and that of the free path needn't be the product of the other two. These medians follow whichever modes still carry the heat, so more scattering can raise them.", "Branches are counted from the lowest at each wavevector.", "The phonons' mesh has 441 wavevectors, and a listed mode's share of the heat is that of all its equivalent wavevectors together. The modes nearest Γ also stand for the longer waves that the mesh misses, so their shares, and those of the lowest frequencies, depend on the mesh.", "Tunnelling between branches is in the conductivity, and is left out of the shares of the heat and of the medians.", "Wavevectors q are in the reciprocal axes of the conventional cell.", "The values leave out spin–orbit coupling.", "The remaining notes are on the crystal's structure and ground state.", "The gap in r²SCAN+rVV10 is typically 20 to 30% too narrow, by our tests."], "caution": "Some of these results are doubtful; see the notes after them.", "values": {"conductivity_W_per_m_K": 0.87, "conductivity_by_axis_W_per_m_K": {"a": 0.88, "b": 0.88, "c": 0.86}, "isotopically_pure_conductivity_W_per_m_K": 0.88, "conductivity_in_100_nm_grains_W_per_m_K": 0.73, "conductivity_by_axis_within_one_100_nm_grain_W_per_m_K": {"a": 0.74, "b": 0.74, "c": 0.72}, "frequency_below_which_heat_is_carried_in_100_nm_grains_cm-1": {"50%": 34, "90%": 95}, "percent_of_heat_by_the_lowest_three_branches_in_100_nm_grains": 64, "lattice_thermal_diffusivity_mm2_per_s": 0.58, "isochoric_heat_capacity_MJ_per_m3_K": 1.5, "heat_carriers": {"median_free_path_nm": 10, "median_speed_km_per_s": 1.6, "median_lifetime_ps": 5.8, "percent_of_heat_capacity_that_carries_half_the_heat": 1.0}, "frequency_below_which_heat_is_carried_cm-1": {"50%": 28, "90%": 89}, "percent_of_heat_by_frequency_cm-1": {"0 to 20": 32, "20 to 40": 35, "40 to 60": 13, "60 to 80": 7, "80 to 100": 6, "100 to 120": 2, "120 to 140": 1, "over 140": 4}, "percent_of_heat_by_branch": {"1": 23, "2": 28, "3": 19, "4": 3, "5": 4, "6": 2, "7 to 54": 20}, "modes_that_carry_the_most_heat": [{"branch": 2, "at": "q = (1/7, 0, 0)", "equivalent_wavevectors": 4, "frequency_cm-1": 10, "speed_km_per_s": 1.8, "lifetime_ps": 87, "percent_of_heat": 6.0}, {"branch": 3, "at": "q = (0, 0, 1/9)", "equivalent_wavevectors": 2, "frequency_cm-1": 19, "speed_km_per_s": 3.7, "lifetime_ps": 38, "percent_of_heat": 4.6}, {"branch": 2, "at": "q = (1/7, 0, 1/9)", "equivalent_wavevectors": 8, "frequency_cm-1": 16, "speed_km_per_s": 2.0, "lifetime_ps": 24, "percent_of_heat": 3.2}, {"branch": 3, "at": "q = (1/7, 0, 1/9)", "equivalent_wavevectors": 8, "frequency_cm-1": 24, "speed_km_per_s": 2.8, "lifetime_ps": 11, "percent_of_heat": 3.1}, {"branch": 1, "at": "q = (1/7, 0, 1/9)", "equivalent_wavevectors": 8, "frequency_cm-1": 12, "speed_km_per_s": 1.6, "lifetime_ps": 35, "percent_of_heat": 3.1}, {"branch": 3, "at": "q = (1/7, 0, 0)", "equivalent_wavevectors": 4, "frequency_cm-1": 19, "speed_km_per_s": 3.2, "lifetime_ps": 12, "percent_of_heat": 2.6}, {"branch": 2, "at": "q = (1/7, 1/7, 1/9)", "equivalent_wavevectors": 8, "frequency_cm-1": 18, "speed_km_per_s": 1.9, "lifetime_ps": 20, "percent_of_heat": 2.4}, {"branch": 1, "at": "q = (1/7, 0, 0)", "equivalent_wavevectors": 4, "frequency_cm-1": 7, "speed_km_per_s": 1.5, "lifetime_ps": 38, "percent_of_heat": 1.8}], "heat_capacity_weighted_anharmonic_linewidth_percent_of_frequency": 4.2, "cubic_forces_at_classical_thermal_displacements_percent_of_harmonic": 24, "four_phonon_percent_of_heat_carrying_phonons_scattering": 10, "tunnelling_percent_of_conductivity": 19}, "structure": {"cell": {"a": 8.089, "c": 7.264}, "sites": [["Na", "8e", 0.0917, 0.3042, 0.4713], ["Sn", "2a", 0, 0, 0], ["Se", "8e", 0.0983, 0.7565, 0.8083]], "relaxed_in": "r²SCAN+rVV10", "starting_structure": "a calculated one from the Materials Project"}, "ground_state": {"method": "r²SCAN+rVV10", "program": "dft", "energy_above_hull_meV_per_atom": 0, "magnetic_order": "none"}, "notes_on_the_results": {"notes": ["The conductivity would be 9% higher without four-phonon scattering, and unchanged in the relaxation-time approximation.", "Our own correction for the longest sound waves, which phono3py's mesh samples poorly, gives 10% of the conductivity.", "The grains' walls are taken to scatter every phonon. The conductivity in grains includes 0.17 W/(m K) of tunnelling, which was calculated again with the walls' scattering added to the modes' widths. The values by axis within one grain include tunnelling.", "Tunnelling isn't calculated again for the mean values without four-phonon scattering and with one isotope of each element, but is held at 0.17 W/(m K).", "By the fitted force constants, the lowest optical mode at Γ is 42 cm⁻¹, moving the atoms mostly perpendicular to c, with 63% of its kinetic energy on Se and 27% on Sn; and the lowest mode of the waves that double the cell, at Z, is 10 cm⁻¹, moving the atoms mostly perpendicular to c, with 58% of its kinetic energy on Se, 24% on Sn and 18% on Na. Under 40 cm⁻¹ the fit can be off by tens of cm⁻¹, and can hide a weak instability. A mode can be low because its atoms are heavy, so these shares needn't show which atom is held most loosely.", "At 300 K its phonons are strongly damped. Heat then also shifts their frequencies, which is left out, and can change the value by a third or more.", "In its harmonic spectrum, by frozen waves, a mode at Γ or on the zone's boundary is too soft, beside the calculation's noise, to be sure of its frequency or that it's real."]}, "run_times": {"this_property": ["Drawing of randomly displaced supercells: 1 s on 4 vCPUs (AMD EPYC).", "r²SCAN+rVV10 single point, 82 runs: from 8 s (72 atoms, 3 k-points) to 43 s (90 atoms, 2×2×2 k-mesh) on 16 vCPUs (AMD EPYC), summing to 28 min.", "r²SCAN DFPT permittivity and Born charges with their ground state (18 atoms, 36 k-points, further k-points of its own for the field's response): 35 s on 16 vCPUs (AMD EPYC).", "phono3py and FourPhonon, phonon Boltzmann transport with three-phonon scattering and randomly sampled four-phonon processes, after a fit of force constants to given forces (18 atoms, 441 three-phonon q-points): 5.3 min on 16 vCPUs (AMD EPYC).", "Together these used 9.1 vCPU-hours."]}}